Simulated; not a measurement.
{"formula": "La2CuZn3Ge4", "space_group": "P-4m2", "property": "electric field gradients and quadrupole couplings", "method": {"name": "r²SCAN", "program": "dft", "known_error": "In our tests on 74 crystals, 83 quadrupole couplings of various elements lay typically 10% from the measured ones, and within 25% four times in five, though small ones can be far off."}, "notes": ["The gradients are for atoms at rest. Vzz is the tensor's principal value of largest size. A coupling is the size of eQVzz/h, for the isotope's tabulated quadrupole moment Q (Stone, IAEA, INDC(NDS)-0833, 2021). A site's number counts its element's sites in the structure's order."], "caution": "Some of these results are doubtful; see the notes after them.", "values": {"sites": {"La": {"Vzz_1e21_V_per_m2": 3.43, "asymmetry": 0.54, "isotope": "139La", "quadrupole_coupling_size_MHz": 17.1, "highest_NQR_line_MHz": 3.55}, "Cu": {"Vzz_1e21_V_per_m2": -1.78, "asymmetry": 0.0, "Vzz_axis": "along c", "isotope": "63Cu", "quadrupole_coupling_size_MHz": 9.47, "highest_NQR_line_MHz": 4.73}, "Zn1": {"Vzz_1e21_V_per_m2": -2.2, "asymmetry": 0.0, "isotope": "67Zn", "quadrupole_coupling_size_MHz": 6.5, "highest_NQR_line_MHz": 1.95}, "Zn2": {"Vzz_1e21_V_per_m2": -1.68, "asymmetry": 0.2, "isotope": "67Zn", "quadrupole_coupling_size_MHz": 4.96, "highest_NQR_line_MHz": 1.48}, "Ge1": {"Vzz_1e21_V_per_m2": -11.3, "asymmetry": 0.0, "isotope": "73Ge", "quadrupole_coupling_size_MHz": 53.4, "highest_NQR_line_MHz": 8.91}, "Ge2": {"Vzz_1e21_V_per_m2": -11.6, "asymmetry": 0.0, "isotope": "73Ge", "quadrupole_coupling_size_MHz": 54.9, "highest_NQR_line_MHz": 9.15}, "Ge3": {"Vzz_1e21_V_per_m2": -3.35, "asymmetry": 0.47, "isotope": "73Ge", "quadrupole_coupling_size_MHz": 15.9, "highest_NQR_line_MHz": 2.6}}}, "structure": {"cell": {"a": 4.368, "c": 10.142}, "sites": [["La", "2g", 0, 0.5, 0.246], ["Cu", "1a", 0, 0, 0], ["Zn", "1b", 0.5, 0.5, 0], ["Zn", "2g", 0, 0.5, 0.63], ["Ge", "1c", 0.5, 0.5, 0.5], ["Ge", "1d", 0, 0, 0.5], ["Ge", "2g", 0, 0.5, 0.8703]], "relaxed_in": "r²SCAN", "starting_structure": "a calculated one from the Alexandria database"}, "ground_state": {"method": "r²SCAN", "program": "dft", "energy_above_hull_meV_per_atom": 22, "magnetic_order": "none"}, "notes_on_the_results": {"notes": ["By Löwdin's projections, Cu's d orbitals hold 9.73 electrons, and dxy + dx²−y² − (dxz + dyz)/2 − dz² is +0.01, with z along the axis of Vzz. These counts move charge from anions to cations, so they compare only between sites with like neighbours, and to about 0.03 electron. A positive imbalance makes Vzz more positive, but uneven p orbitals, which aren't counted, often outweigh it.", "At La, Zn1, Zn2, Ge1, Ge2 and Ge3, a coarser mesh of k-points may change the gradient by up to a quarter, or by 0.04 × 10²¹ V/m² where it is small."]}, "run_times": {"this_property": ["r²SCAN single point with electric field gradients (10 atoms, 2,028 k-points): 34 s on 16 vCPUs (AMD EPYC).", "r²SCAN single point with electric field gradients (10 atoms, 968 k-points): 62 s on 4 vCPUs (AMD EPYC).", "r²SCAN single point (10 atoms, 486 k-points): 51 s on 4 vCPUs (AMD EPYC).", "Together these used 17 vCPU-minutes."]}}